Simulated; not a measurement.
{"formula": "Sr2CrRuO6", "space_group": "C2/m", "property": "magnetic ground state among collinear orders", "method": {"name": "r²SCAN+U (U = 1 eV on Cr)", "program": "dft", "known_error": "On oxides and halides with a U in our tests, it told rightly whether a magnet has a net moment or is an antiferromagnet in 158 of 184, missed measured ordered moments by 0.3 μB on average, and gave an order to 10 of 11 that really have none. Its competing phases and elements may have used any of our builds. Put on one zero, their energies agreed within 0.13 meV per atom in nine of ten, but about one magnetic run in fifty ended in another state."}, "notes": ["The moments are spins alone, and a site's is that within a sphere whose radius is about 0.4 of its atom's shortest bond. That holds only a third to three quarters of a 4d or 5d ion's spin.", "A label such as O1 counts that element's sites, in the structure's order."], "caution": "Some of these results are doubtful; see the notes after them.", "structure": {"cell": {"a": 9.524, "b": 5.493, "c": 5.521, "beta": 125.42}, "sites": [["Sr", "4i", 0.2501, 0, 0.7492], ["Cr", "2a", 0, 0, 0], ["Ru", "2d", 0, 0.5, 0.5], ["O", "4i", 0.2508, 0, 0.2142], ["O", "8j", 0.0188, 0.2507, 0.2698]], "relaxed_in": "r²SCAN+U (U = 1 eV on Cr)", "starting_structure": "a calculated one from the Alexandria database"}, "values": {"magnetic_order": "ferrimagnetic", "kind_of_order_is_decided_in_this_method": true, "net_moment_μB_per_formula_unit": 0.0, "site_moments_μB": {"Cr": 2.25, "Ru": -1.45, "O1": -0.11, "O2": -0.11}, "list_of_orders": [{"order": "the ground state's order (spins opposed in all of the Cr–Ru pairs at 3.89 Å, all at 3.92 Å and none of the Cr–Cr pairs at 5.52 Å)", "energy_meV_per_magnetic_atom": -208}, {"order": "spins opposed in 3/4 of the Cr–Ru pairs at 3.89 Å, 3/4 at 3.92 Å and half of the Cr–Cr pairs at 5.52 Å", "energy_meV_per_magnetic_atom": -165}, {"order": "spins opposed in none of the Cr–Ru pairs at 3.89 Å, all at 3.92 Å and 4/5 of the Cr–Cr pairs at 5.52 Å", "energy_meV_per_magnetic_atom": -163}, {"order": "parallel spins", "energy_meV_per_magnetic_atom": 0}]}, "ground_state": {"method": "r²SCAN+U", "program": "dft", "energy_above_hull_meV_per_atom": 0}, "notes_on_the_results": {"notes": ["By their coarse meshes of k-points, the list's energies can be several meV off.", "Spins are opposed in all of the Cr–Ru pairs at 3.89 Å and in none of the Cr–Cr pairs at 5.50 Å. The pairs that O bridges at over 140° are Cr–O–Ru at 3.89 Å (168 to 171°), all opposed.", "This is the lowest state found from 11 collinear starts. The list's distances and energies, per Cr or Ru atom, are from rougher runs with fewer k-points, on the structure relaxed from parallel spins. With the two compared states relaxed and with the full k-points, this state lies 234 meV per Cr or Ru atom below parallel spins. The list leaves out further states, from −159 up.", "The crystal has moments on Ru, which has no U, and in our tests on such compounds the gap in r²SCAN+U was typically a third of HSE06's.", "The ground state leaves out spin–orbit coupling, which is strong on Ru, and can change or remove the moments, and with them the order and any gap."]}}